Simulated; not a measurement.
{"formula": "AgMg2AlTe4", "space_group": "I-42m", "property": "surface energy and band edges", "of": {"face": "(1 0 1)", "termination": "half a plane of Ag, with Te at 0.80 Å beneath it as cut"}, "method": {"name": "r²SCAN+rVV10 on a slab, with HSE06 for the band edges that are marked so", "program": "dft", "known_error": "In our tests on ten faces, ionisation energies were on average 0.4 eV off in HSE06 and 0.8 in r²SCAN, and up to 1.1 and 1.7 too low (MgO), and seven faces' affinities 0.3 and 0.4 eV off on average, and up to 0.9 and 1.2; the surface energy is untested."}, "notes": ["The band edges are the crystal's own, and leave out the face's states in the gap.", "The cut leaves half of one plane on each side, and a face that ends in a whole plane can have very different values.", "The cut breaks 4.5 Ag–Te (2.81 Å) and 4.5 Mg–Te (2.78 Å) bonds per nm², for the two new faces together.", "The slab is bare and stoichiometric. A learned potential (PET-OMat) chose its cut and starting positions, from which r²SCAN+rVV10 relaxed it, with its middle held. A reconstruction may have been missed.", "The remaining notes are on the crystal's structure and ground state.", "r²SCAN+rVV10 puts Cu's and Ag's filled d levels too high, so such a compound's gap is typically 0.6 to 1.1 eV too narrow, and can close.", "With spin–orbit coupling a gap in r²SCAN+rVV10 is usually too narrow, so it needn't be nearer the real one than the gap without."], "caution": "Some of these results are doubtful; see the notes after them.", "structure": {"cell": {"a": 6.402, "c": 12.414}, "sites": [["Ag", "2a", 0, 0, 0], ["Mg", "4d", 0, 0.5, 0.25], ["Al", "2b", 0, 0, 0.5], ["Te", "8i", 0.2378, 0.2378, 0.3794]], "relaxed_in": "r²SCAN+rVV10", "starting_structure": "a calculated one from the Alexandria database", "slab": {"atoms": 64, "thickness_A": 22.8, "surface_cell": {"a": 6.4, "b": 13.97, "gamma": 90.0}}}, "values": {"surface_energy_J_per_m2": 0.51, "ionisation_energy_eV": 5.66, "electron_affinity_eV": 3.35, "ionisation_energy_hse06_eV": 5.92, "electron_affinity_hse06_eV": 3.24, "gap_at_face_eV": 1.98, "filled_surface_states_above_valence_top_eV": 0.33, "tensile_surface_stress_averaged_over_directions_N_per_m": 0.0, "outer_atoms_move_out_from_slab_middle_A": {"Ag": -1.17}}, "ground_state": {"method": "r²SCAN+rVV10", "program": "dft", "energy_above_hull_meV_per_atom": 6, "magnetic_order": "none"}, "notes_on_the_results": {"notes": ["Relaxing moves Ag atoms by up to 1.3 Å, so the values are of a face that has rearranged, and may no longer end as it was cut.", "The values leave out spin–orbit coupling, which takes the crystal's gap from 2.31 to 2.12 eV, and can move both band edges."]}, "run_times": {"this_property": ["The learned potential PET-OMat, first guess at the structure, which DFT may not use (8 atoms): 7 s on 4 vCPUs (Intel Xeon).", "The learned potential PET-OMat, screening and relaxations of candidate slabs, 3 runs (at most 128 atoms): from 55 s (1 face) to 5.9 min (13 faces) on 16 vCPUs (AMD EPYC), summing to 8.0 min.", "r²SCAN+rVV10 single point, 8 runs (cell with vacuum): from 15 s (48 atoms, 2 k-points) to 69 s (64 atoms, 8 k-points) on 16 vCPUs (AMD EPYC), summing to 4.1 min.", "r²SCAN+rVV10 single point, 5 runs: from 20 s (8 atoms, 4×4×4 k-mesh) to 70 s (16 atoms, 40 k-points) on 4 vCPUs (Intel Xeon), summing to 3.6 min.", "r²SCAN+rVV10 relaxation in a fixed cell, 6 runs (cell with vacuum): from 18 s (24 atoms, 9 k-points, 6 steps) to 1.7 min (64 atoms, 6 k-points, 5 steps) on 16 vCPUs (AMD EPYC), summing to 4.7 min.", "r²SCAN+rVV10 single point with band energies, 3 runs (cell with vacuum): from 47 s (32 atoms, 16 k-points, bands at 16 k-points) to 3.0 min (64 atoms, 8 k-points, bands at 14 k-points) on 16 vCPUs (AMD EPYC), summing to 4.7 min.", "r²SCAN+rVV10 single point with band energies, 2 runs (8 atoms, bands at 1 k-point): 18 s (32 k-points) and 22 s (75 k-points) on 4 vCPUs (Intel Xeon).", "HSE06 single point with band energies (8 atoms, 75 k-points, bands at 3 k-points): 32 s on 16 vCPUs (AMD EPYC).", "HSE06 single point, 2 runs (24 atoms, 4 k-points, cell with vacuum): 4.8 to 7.3 min each on 16 vCPUs (AMD EPYC).", "HSE06 single point (48 atoms, 2 k-points, cell with vacuum): 12 min on 32 vCPUs (AMD EPYC).", "Together these used 16 vCPU-hours.", "These runs were for 3 cuts of its faces together."]}}